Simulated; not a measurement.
{"formula": "Ca2C2At", "space_group": "C2/c", "property": "band gap", "method": {"name": "HSE06, without phonons or spin–orbit coupling", "program": "dft", "known_error": "In our tests HSE06 closed several narrow gaps, of up to 0.3 eV, and an optical one of 0.75 eV. A zero can also be false where the real crystal has a lower symmetry."}, "notes": ["The calculation keeps the crystal's symmetry, so it could miss a gap that needs orbitals or charges to order, or atoms to pair.", "The remaining notes are on the crystal's structure and ground state.", "Nearly all the compounds of At from which the hull is built are copies of like elements' compounds, so a missing competing phase is likelier than usual.", "Spin–orbit coupling, left out unless a result names it, is strong in At. In our r²SCAN tests it raised four astatides' formation energies by 0.2 eV per At atom, lowered KAtF₄'s by as much, and narrowed the astatides' gaps by up to 0.9 eV."], "values": {"band_gap_eV": 0.0, "band_gap_with_spin_orbit_eV": null}, "structure": {"cell": {"a": 15.301, "b": 4.309, "c": 7.256, "beta": 101.88}, "sites": [["Ca", "8f", 0.162, 0.179, 0.142], ["C", "8f", 0.2305, 0.3612, 0.5349], ["At", "4e", 0, 0.7276, 0.25]], "relaxed_in": "r²SCAN", "starting_structure": "a guess, made by putting other elements into another crystal's structure, with its cell estimated from like compounds, by learned potentials and a fit to DFT's volumes"}, "ground_state": {"method": "r²SCAN", "program": "dft", "energy_above_hull_meV_per_atom": 63, "band_gap_eV": 0.0, "band_gap_with_spin_orbit_eV": 0.0, "magnetic_order": "none"}, "notes_on_the_results": {"notes": ["HSE06 with spin–orbit coupling wasn't run, since so plain a metal would have no gap with it either."]}, "run_times": {"this_property": ["HSE06 single point with band energies (10 atoms, 80 k-points, bands at 7 k-points): 20 s on 16 vCPUs (AMD EPYC)."]}}